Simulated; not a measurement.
{"formula": "ScMgIr4", "space_group": "F-43m", "property": "plasma frequency and Fermi velocity", "method": {"name": "r²SCAN", "program": "The DFT code and BoltzTraP2 26.3.1", "known_error": "In our tests on 28 metals, its plasma frequencies missed the measured ones by 13% in the median and were mostly too high, most of all in the magnets Fe and FeSn, at 1.7 and 2.6 times the measured."}, "notes": ["BoltzTraP2 interpolated the bands from 195 irreducible k-points. The sums over the Fermi surface are at 300 K, without spin–orbit coupling. The plasma frequency is Drude's, unscreened. All electrons are taken to have one mean free path λ, which isn't calculated. Correlations that make electrons heavier are left out."], "values": {"plasma_frequency_eV": 3.63, "rms_fermi_velocity_1e5_m_per_s": 3.16, "resistivity_times_mean_free_path_1e-16_ohm_m2": 12.5}, "structure": {"cell": {"a": 7.336}, "sites": [["Sc", "4a", 0, 0, 0], ["Mg", "4c", 0.25, 0.25, 0.25], ["Ir", "16e", 0.6248, 0.6248, 0.6248]], "relaxed_in": "r²SCAN", "starting_structure": "a calculated one from the Alexandria database"}, "ground_state": {"method": "r²SCAN", "program": "dft", "energy_above_hull_meV_per_atom": 56, "magnetic_order": "none"}, "notes_on_the_results": {"notes": ["On their own k-mesh, these sums have 0.83 states per eV and atom at the Fermi level."]}, "run_times": {"this_property": ["r²SCAN single point with band energies, 5 runs (6 atoms, 432 k-points): from 9 s (bands at 35 k-points) to 35 s (bands at 320 k-points) on 4 vCPUs, summing to 1.7 min.", "BoltzTraP2, band interpolation and Boltzmann transport, 3 runs (6 atoms, 7 bands): from 4 s (35 irreducible k-points) to 6 s (195 irreducible k-points) on 4 vCPUs (Intel Xeon), summing to 15 s.", "Together these used 7.7 vCPU-minutes."]}}